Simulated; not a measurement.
{"step": "C2H5* + O* → CH3CH* + OH*", "face": "Ru(10-15)", "about": "Part of a network of reactions for the thermal atomic layer deposition of Ru on itself. The slab was cut from the crystal at rev-vdW-DF2's lattice (a = 2.711, c = 4.276 Å), and is 7.2 Å thick, with its lowest 50% of atoms held. It has narrow (0001) terraces, between steps of both close-packed sorts. In rev-vdW-DF2's tests of this slab with Cl, CO and an adatom, a finer k-mesh than the energies' moved an energy of adsorption by up to 0.01 eV (0.6%), a wider cell (where the site was the same) by 0.01 eV (0.6%), and more held layers by 0.13 eV (7.0%), where the percentages are of those energies' mean size.", "method": "Plane-wave PAW DFT in our DFT code. rev-vdW-DF2 made the structures and vibrations, from starts that learned potentials proposed, and r²SCAN+rVV10, optB88-vdW and RPBE are single points on those structures. optB88-vdW is close kin to rev-vdW-DF2, so their agreement shows little, and RPBE has no dispersion, so it binds large fragments too weakly. A star marks what is adsorbed. Each fragment is alone in its cell on a clean face, where a film that grows is crowded and rough. Energies are electronic, with no zero-point energy unless they say so. The slab is Ru80, with its lowest 40 atoms held, in a cell of 1.35 nm² by 25 Å, with a dipole correction. Its k-mesh is 2×2 shifted for structures and 3×3 for energies, which are extrapolated from a Gaussian smearing of 0.2 eV. Each energy had a search for lower electronic states. rev-vdW-DF2's also tested for a magnet, and the other methods have spin only where it found one. Wavenumbers are with the slab held still, so by the reduced mass the stretch of a bond to one of its atoms is too low, by up to about half where that atom is much the lighter. Reactants and products are each at their lowest found, and apart, from runs that aren't among those timed here. Atoms count as bonded within 1.22 times the sum of their covalent radii plus 0.1 Å, and hollows of different stacking aren't told apart.", "search": "The learned potential PET-MAD began 18 scans and 40 guesses with the bonds half made, and refined the lowest, which it also tried at 24 other places. Another learned potential climbed from 32 copies of the lowest tops. DFT tried 4 of the lowest paths, and a lower one may exist. Moves between sites and conformers are taken to be faster than the step. One calculator jumped between all these structures, which is the likely cause of any warning on its trajectory's energy.", "known_errors": ["Against 15 barriers of small molecules on Ru, Rh, Ir and NiAl, derived from measurements (three are those of functionals that match molecular beams, one of them RPBE), the mean absolute error was 0.41 eV (46% of the mean size) in rev-vdW-DF2, 0.50 (55%) in r²SCAN+rVV10, 0.35 (39%) in optB88-vdW and 0.16 (18%) in RPBE. On average rev-vdW-DF2 put the 7 from the gas 0.56 eV (77%) too low, the 5 splittings on the surface 0.29 eV (31%) too low and the 3 recombinations 0.28 eV (22%) too high. In rev-vdW-DF2, 29 differences between them of over 0.2 eV (0.87 on average) were 58% off, and 86% had the right sign. So rev-vdW-DF2 missed our pass mark (0.2 eV and 25%, with differences under 50% off and 85% right in sign). RPBE met it. Trends between faces are barely tested. No measured case had a halogen, a precursor or a large ligand, or was on Mo or a silicide.", "A random 162 steps were searched again on PET-MAD alone, about three times as hard and from another seed. In rev-vdW-DF2 its top was over 0.1 eV lower (about 14% of a typical barrier) in 24, and that much higher in 11. Only 10 of the lower ones were converged saddles that lead to the products, and those were at most 0.5 eV lower.", "As a test of the program alone, VASP made r²SCAN+rVV10 single points on the same structures for 1099 steps of smaller fragments without spin. Its barriers differed from our DFT code's by a mean 0.004 eV (0.6% of their mean size), and by at most 0.03."], "outcome": "The top is a saddle that was converged on DFT's forces, with a negative curvature along its mode. DFT relaxations from its two sides gave the structures before and after it. Those could stop at 0.05 eV/Å, so either may be a shelf and no true minimum.", "top_above_the_reactants_eV": {"rev-vdW-DF2": 1.55, "r²SCAN+rVV10": 1.68, "optB88-vdW": 1.61, "RPBE": 1.81, "range": "0.26 eV, 16% of their mean size (0.13 eV without RPBE)"}, "reaction_energy_eV": {"rev-vdW-DF2": 0.17, "r²SCAN+rVV10": 0.2, "optB88-vdW": 0.12, "RPBE": 0.1, "range": "0.10 eV, 68% of their mean size (0.08 eV without RPBE)", "signs": "agree"}, "rates": {"about": "By transition-state theory, at kT/h over the highest in free energy of the top and the two sides, with no tunnelling, diffusion or count of equivalent paths. Where two fragments meet, a constant is per site, and is to be multiplied by both coverages. The adsorbate's atoms vibrate harmonically on a rigid slab, with imaginary modes and those under 50 cm⁻¹ raised to that, which understates the entropy of what is loosely bound.", "°C": [200, 300, 400], "forward": {"rev-vdW-DF2_zero_point_change_to_the_top_eV": -0.14, "rev-vdW-DF2_prefactor_over_the_top_at_300_°C_per_s": "5.0e+12", "log10_rate_constant_per_s": {"rev-vdW-DF2": [-2.4, 0.3, 2.2], "r²SCAN+rVV10": [-3.7, -0.8, 1.2], "optB88-vdW": [-3.0, -0.2, 1.8], "RPBE": [-5.1, -2.0, 0.3], "range": [2.7, 2.3, 1.9], "range_without_RPBE": [1.3, 1.1, 1.0]}}, "backward": {"rev-vdW-DF2_zero_point_change_to_the_top_eV": -0.15, "rev-vdW-DF2_prefactor_over_the_top_at_300_°C_per_s": "8.8e+11", "log10_rate_constant_per_s": {"rev-vdW-DF2": [-1.2, 1.1, 2.7], "r²SCAN+rVV10": [-2.3, 0.2, 1.9], "optB88-vdW": [-2.3, 0.1, 1.9], "RPBE": [-4.7, -1.8, 0.3], "range": [3.5, 2.9, 2.4], "range_without_RPBE": [1.1, 1.0, 0.8]}}}, "in_rev-vdW-DF2": {"apart": {"C2H5*": "C to 2 Ru; C to 1 Ru; H to 1 Ru", "O*": "O to 2 Ru", "CH3CH*": "C to 2 Ru", "OH*": "O to 2 Ru"}, "along_the_path": {"before": {"eV_against_the_top_on_the_structures_mesh": -0.66, "parting_C1–H2_Å": 1.14, "forming_H2–O8_Å": 2.67, "bonded": "C to 3 Ru; H to 1 Ru; O to 2 Ru"}, "top": {"eV_against_the_top_on_the_structures_mesh": 0.0, "parting_C1–H2_Å": 1.39, "forming_H2–O8_Å": 1.33, "bonded": "C to 3 Ru; H to 1 Ru; O to 2 Ru"}, "after": {"eV_against_the_top_on_the_structures_mesh": -0.88, "parting_C1–H2_Å": 3.06, "forming_H2–O8_Å": 0.98, "bonded": "C to 3 Ru; H to 1 Ru; O to 2 Ru"}}, "at_the_top": {"bonds_to_the_slab_Å": {"C1–Ru(s)": [2.19, 2.21, 2.29], "H3–Ru(s)": [1.89], "O8–Ru(s)": [1.99, 2.01]}, "own_bonds_Å": {"C1–H2": 1.39, "C1–H3": 1.18, "C1–C4": 1.54, "C4–H5": 1.1, "C4–H6": 1.1, "C4–H7": 1.1}, "bader_charge_e": -1.02, "bader_charges_e": {"C1": -0.51, "H2": 0.34, "H3": -0.02, "C4": 0.04, "H5": 0.03, "H6": 0.01, "H7": 0.01, "O8": -0.92}, "work_function_eV": {"clean": 4.87, "with_it": 4.78}, "d_band_centre_of_the_bonded_atoms_when_clean_eV": -1.45, "largest_move_of_a_slab_atom_Å": 0.1, "wavenumbers_cm-1": "1439i 117 153 175 194 251 306 376 442 555 645 945 961 982 1118 1149 1338 1399 1415 1426 2138 2912 2978 2997", "structure_Å": "C1 0.00 0.00 0.59; H2 1.29 -0.53 0.63; H3 -0.41 -1.05 0.95; C4 0.08 0.80 1.90; H5 0.73 0.28 2.63; H6 -0.91 0.94 2.35; H7 0.51 1.80 1.71; O8 2.46 -0.98 1.07; Ru(s) 0.93 0.13 -1.39; Ru(s) -1.36 1.17 -0.71; Ru(s) -1.15 -1.47 -0.74; Ru(s) 3.31 0.37 -0.12; Ru(s) 3.49 -2.27 -0.08"}}, "run_times": ["a search for a fragment's poses with the learned potential PET-MAD (87 atoms): 166 s on 16 vCPUs (AMD EPYC).", "a search for a step's saddles with the learned potential PET-MAD (88 atoms): 1,216 s on 16 vCPUs (Intel Xeon).", "rev-vdW-DF2 search for a saddle and its ends in our DFT code, with the learned potential PET-MAD choosing the steps, 2 runs (88 atoms): 1,207 to 2,074 s each on 16 vCPUs (AMD EPYC, Intel Xeon).", "rev-vdW-DF2 relaxation of a slab in our DFT code (80 atoms): 45 s on 16 vCPUs (AMD EPYC).", "rev-vdW-DF2 single point on a slab in our DFT code, with a search for lower electronic states, 3 runs (80 to 88 atoms): 31 to 407 s each on 16 vCPUs (AMD EPYC).", "r²SCAN+rVV10 single point on a slab in our DFT code, with a search for lower electronic states, 2 runs (80 to 88 atoms): 170 to 260 s each on 16 vCPUs (AMD EPYC).", "optB88-vdW single point on a slab in our DFT code, with a search for lower electronic states, 2 runs (80 to 88 atoms): 45 to 69 s each on 16 vCPUs (AMD EPYC).", "RPBE single point on a slab in our DFT code, with a search for lower electronic states, 2 runs (80 to 88 atoms): 39 to 135 s each on 16 vCPUs (AMD EPYC, Intel Xeon).", "searches for saddles and their ends with a learned potential, and not DFT (88 atoms): 12 s on one shared H100.", "rev-vdW-DF2 force constants of an adsorbate by finite differences in our DFT code, 2 runs (88 atoms): 541 to 798 s each on 16 vCPUs (AMD EPYC, Intel Xeon)."]}